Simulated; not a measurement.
{"formula": "TiCr2Co9", "space_group": "R3m", "property": "magnetic moments under pressure", "method": {"name": "r²SCAN, from cells of slightly less and more volume with the shape and atoms relaxed, at 0 K", "program": "dft", "known_error": "In our tests of r²SCAN on three strongly magnetic metals, the net moment's fall with pressure was within 12% of the measured one in two of them, but three times too small in YFe₂, and in 29 crystals whose d ln m/d ln V was 1 or more, another meta-GGA found no magnetic order in half, and typically differed by a factor of two in the rest."}, "notes": ["The remaining notes are on the crystal's structure and ground state.", "r²SCAN puts the magnetic metals Cr, Fe and Co too low in energy beside many of their compounds, so one that has been made can seem unstable, most of all where that element is among its competing phases.", "r²SCAN can give a metal moments that are too large, or that the real one lacks, and can choose the wrong order."], "structure": {"cell": {"a": 5.027, "c": 18.391}, "sites": [["Ti", "3a", 0, 0, 0], ["Cr", "3a", 0, 0, 0.2222], ["Cr", "3a", 0, 0, 0.4392], ["Co", "9b", 0.1622, 0.8378, 0.5523], ["Co", "9b", 0.1612, 0.8388, 0.7774], ["Co", "9b", 0.1706, 0.8294, 0.332]], "relaxed_in": "r²SCAN", "starting_structure": "a calculated one, made by putting other elements into a structure from the Materials Project or the Crystallography Open Database and relaxing it with the learned potential PET-OMat"}, "values": {"log_moment_slope_with_log_volume": 1.84, "hydrostatic_bulk_modulus_GPa": 169}, "ground_state": {"method": "r²SCAN", "program": "dft", "energy_above_hull_meV_per_atom": 123, "magnetic_order": "ferrimagnetic"}, "notes_on_the_results": {"notes": ["With 2% less and more volume (steps of 0.02 in ln V), and the shape and atoms relaxed, in the same magnetic order, the pressure changes by +3.51 and −3.24 GPa, which is a bulk modulus of 169 GPa. Each 1% of volume changes a by 0.31% and c by 0.38%.", "The integral of the spin density's size, which is 1.69 μB per atom, changes by −3.83% when squeezed and by +3.51% when stretched, so d ln m/d ln V is 1.84. The net moment changes by −0.172 and +0.137 μB per formula unit."]}, "run_times": {"this_property": ["r²SCAN relaxation in a fixed cell, 5 runs (12 atoms, 700 k-points, spin-polarised): from 44 s (3 steps) to 85 s (4 steps) on 16 vCPUs (Intel Xeon), summing to 5.7 min."]}}